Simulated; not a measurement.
{"material": "amorphous Al₀.₈Ta₀.₂O₁.₂₄N₀.₃₁ on 4H-SiC", "family": "amorphous insulators on GaN and silicon carbide", "design": {"channel": "4H-SiC", "host": "Al", "guest": "Ta", "share": 0.2, "nitrogen": 0.2}, "what": "one periodic stack of partly crystallised Al₀.₈Ta₀.₂O₁.₂₄N₀.₃₁ and 4H-SiC(0001), with two interfaces", "formula": "Al35Ta9C120H24N16O63Si120", "method": "Quenched from the melt with the learned potential PET-MAD, and partly relaxed in r²SCAN with the channel's inner planes held. The barriers use this stack's line-up, HSE06 edges for the channel, and dielectric-dependent PBE0 edges for the vibrating glass. The channel is two mirrored halves, whose backs are capped with hydrogen and face each other across a gap.", "check_against_measurements": {"summary": "Barriers for holes were compared with 18 photoemission values from three groups, mostly of simple oxides on GaN. A change of insulator within one group's values was 0.63 eV off, against 1.03 eV for predicting no change, but among the metal oxides alone it was hardly better than predicting no change. Barriers for electrons failed the same check (1.6 eV off, no better than no change), and oxynitrides, the interface's own dipole and the other properties are unchecked.", "properties": {"barrier for holes": {"bar": "missed, with an error in a change of 0.63 eV, where 0.5 was allowed and predicting no change gives 1.03", "least_change_taken_as_resolved": "0.65 eV"}}, "failed": {"barrier for electrons": "an error in a change of 1.63 eV, against a bar of 0.50 and 1.60 for predicting no change"}}, "known_limit": "Against 12 measured cases on GaN and SiC, ten of this method's conduction edges were within about 0.8 eV, as often high as low. MgO's was about 3 eV too low, and that of an oxide of Al and Ti 1.5 eV too high. So a change in the barrier for electrons between insulators was no better than predicting none.", "caveats": ["By our own rule, a cell is partly crystallised if its cations' strongest Bragg peak is over half a perfect crystal's. Glassy ones have 0.15 to 0.4 of it, and some lie between.", "The hybrid's gaps of these glasses can miss those of real films by about 2 eV either way. Silica's is 9.9 eV against a measured 8.9 (Afanas'ev and Stesmans, 2000), and MgO's barriers on GaN are 2.3 eV for holes and 0.1 for electrons, against a measured 1.2 and 2.8 (Supardan and colleagues, 2019)."], "against_photoemission": "This very pair wasn't compared. In the check's Al₂O₃ on 4H-SiC, the insulator's conduction edge over the channel's valence edge is 0.82 eV below one group's measured value, and the barrier for holes is 0.71 eV above one group's measured value. Nitrogen moves the valence edge, and this design may miss by another amount.", "quench_ps": 13.8, "partly_crystallised": true, "strongest_bragg_peak_of_the_cations": 0.509, "barriers_ev": {"electrons": 0.931, "holes": 1.735}, "r2scan_gap_at_one_k_point_ev": 2.126, "largest_force_left_ev_angstrom": 0.317, "structure_from_learned_potential": {"lattice_angstrom": [[9.228, 5.328, 0.0], [-9.228, 5.328, 0.0], [0.0, 0.0, 44.309]], "sites_fractional": [["Si", 0.0007, 0.5033, 0.6183], ["Si", 0.1619, 0.8422, 0.6236], ["Si", 0.999, 0.0011, 0.6179], ["Si", 0.1654, 0.3368, 0.6157], ["Si", 0.3369, 0.6734, 0.6183], ["Si", 0.3329, 0.1715, 0.6195], ["Si", 0.4922, 0.4971, 0.6202], ["Si", 0.6697, 0.8376, 0.6179], ["Si", 0.5042, 0.004, 0.6196], ["Si", 0.6685, 0.3331, 0.6187], ["Si", 0.8321, 0.6619, 0.6209], ["Si", 0.8387, 0.1688, 0.6188], ["C", 0.1675, 0.6743, 0.6067], ["C", 0.3337, 0.0026, 0.607], ["C", 0.1665, 0.1681, 0.6038], ["C", 0.333, 0.5045, 0.6036], ["C", 0.5029, 0.8381, 0.604], ["C", 0.5014, 0.3352, 0.6052], ["C", 0.6645, 0.6649, 0.6066], ["C", 0.8351, 0.0021, 0.6033], ["C", 0.6689, 0.1678, 0.6046], ["C", 0.833, 0.4996, 0.6041], ["C", 0.9967, 0.8323, 0.6054], ["C", 0.9998, 0.3371, 0.6032], ["Si", 0.1667, 0.6688, 0.5628], ["Si", 0.333, 0.9999, 0.563], ["Si", 0.1666, 0.1664, 0.5614], ["Si", 0.3337, 0.5013, 0.5614], ["Si", 0.5006, 0.8345, 0.5616], ["Si", 0.5003, 0.3337, 0.5622], ["Si", 0.6663, 0.666, 0.5627], ["Si", 0.8336, 0.0004, 0.5614], ["Si", 0.6669, 0.1667, 0.5619], ["Si", 0.8331, 0.4999, 0.5618], ["Si", 0.9994, 0.8325, 0.5625], ["Si", 0.9994, 0.3339, 0.5612], ["C", 0.1667, 0.5, 0.5476], ["C", 0.3333, 0.8333, 0.5476], ["C", 0.1667, 1.0, 0.5476], ["C", 0.3333, 0.3333, 0.5476], ["C", 0.5, 0.6667, 0.5476], ["C", 0.5, 0.1667, 0.5476], ["C", 0.6667, 0.5, 0.5476], ["C", 0.8333, 0.8333, 0.5476], ["C", 0.6667, 1.0, 0.5476], ["C", 0.8333, 0.3333, 0.5476], ["C", 0.0, 0.6667, 0.5476], ["C", 0.0, 0.1667, 0.5476], ["Si", 0.1667, 0.5, 0.5048], ["Si", 0.3333, 0.8333, 0.5048], ["Si", 0.1667, 1.0, 0.5048], ["Si", 0.3333, 0.3333, 0.5048], ["Si", 0.5, 0.6667, 0.5048], ["Si", 0.5, 0.1667, 0.5048], ["Si", 0.6667, 0.5, 0.5048], ["Si", 0.8333, 0.8333, 0.5048], ["Si", 0.6667, 1.0, 0.5048], ["Si", 0.8333, 0.3333, 0.5048], ["Si", 0.0, 0.6667, 0.5048], ["Si", 0.0, 0.1667, 0.5048], ["C", 0.1667, 0.6667, 0.4906], ["C", 0.3333, 0.0, 0.4906], ["C", 0.1667, 0.1667, 0.4906], ["C", 0.3333, 0.5, 0.4906], ["C", 0.5, 0.8333, 0.4906], ["C", 0.5, 0.3333, 0.4906], ["C", 0.6667, 0.6667, 0.4906], ["C", 0.8333, 0.0, 0.4906], ["C", 0.6667, 0.1667, 0.4906], ["C", 0.8333, 0.5, 0.4906], ["C", 0.0, 0.8333, 0.4906], ["C", 0.0, 0.3333, 0.4906], ["Si", 0.1667, 0.6667, 0.448], ["Si", 0.3333, 0.0, 0.448], ["Si", 0.1667, 0.1667, 0.448], ["Si", 0.3333, 0.5, 0.448], ["Si", 0.5, 0.8333, 0.448], ["Si", 0.5, 0.3333, 0.448], ["Si", 0.6667, 0.6667, 0.448], ["Si", 0.8333, 0.0, 0.448], ["Si", 0.6667, 0.1667, 0.448], ["Si", 0.8333, 0.5, 0.448], ["Si", 0.0, 0.8333, 0.448], ["Si", 0.0, 0.3333, 0.448], ["C", 1.0, 0.5, 0.4339], ["C", 0.1667, 0.8333, 0.4339], ["C", 0.0, 0.0, 0.4339], ["C", 0.1667, 0.3333, 0.4339], ["C", 0.3333, 0.6667, 0.4339], ["C", 0.3333, 0.1667, 0.4339], ["C", 0.5, 0.5, 0.4339], ["C", 0.6667, 0.8333, 0.4339], ["C", 0.5, 1.0, 0.4339], ["C", 0.6667, 0.3333, 0.4339], ["C", 0.8333, 0.6667, 0.4339], ["C", 0.8333, 0.1667, 0.4339], ["Si", 1.0, 0.5, 0.3912], ["Si", 0.1667, 0.8333, 0.3912], ["Si", 0.0, 0.0, 0.3912], ["Si", 0.1667, 0.3333, 0.3912], ["Si", 0.3333, 0.6667, 0.3912], ["Si", 0.3333, 0.1667, 0.3912], ["Si", 0.5, 0.5, 0.3912], ["Si", 0.6667, 0.8333, 0.3912], ["Si", 0.5, 1.0, 0.3912], ["Si", 0.6667, 0.3333, 0.3912], ["Si", 0.8333, 0.6667, 0.3912], ["Si", 0.8333, 0.1667, 0.3912], ["C", 0.1667, 0.6667, 0.3769], ["C", 0.3333, 0.0, 0.3769], ["C", 0.1667, 0.1667, 0.3769], ["C", 0.3333, 0.5, 0.3769], ["C", 0.5, 0.8333, 0.3769], ["C", 0.5, 0.3333, 0.3769], ["C", 0.6667, 0.6667, 0.3769], ["C", 0.8333, 0.0, 0.3769], ["C", 0.6667, 0.1667, 0.3769], ["C", 0.8333, 0.5, 0.3769], ["C", 0.0, 0.8333, 0.3769], ["C", 0.0, 0.3333, 0.3769], ["H", 0.1667, 0.6667, 0.3528], ["H", 0.3333, 0.0, 0.3528], ["H", 0.1667, 0.1667, 0.3528], ["H", 0.3333, 0.5, 0.3528], ["H", 0.5, 0.8333, 0.3528], ["H", 0.5, 0.3333, 0.3528], ["H", 0.6667, 0.6667, 0.3528], ["H", 0.8333, 0.0, 0.3528], ["H", 0.6667, 0.1667, 0.3528], ["H", 0.8333, 0.5, 0.3528], ["H", 0.0, 0.8333, 0.3528], ["H", 0.0, 0.3333, 0.3528], ["Si", 0.0018, 0.5014, 0.0026], ["Si", 0.1635, 0.8327, 0.9972], ["Si", 0.9943, 0.9976, 0.0], ["Si", 0.1637, 0.3304, 0.9995], ["Si", 0.3328, 0.6715, 0.9996], ["Si", 0.337, 0.1679, 0.9966], ["Si", 0.5043, 0.4994, 0.9997], ["Si", 0.6648, 0.8338, 0.0015], ["Si", 0.4998, 0.0005, 0.0013], ["Si", 0.6729, 0.3325, 0.0001], ["Si", 0.8318, 0.6685, 0.0007], ["Si", 0.8313, 0.1631, 0.0024], ["C", 0.1667, 0.6702, 0.0144], ["C", 0.3308, 0.9996, 0.0123], ["C", 0.1674, 0.1646, 0.0124], ["C", 0.3334, 0.4999, 0.012], ["C", 0.5001, 0.8346, 0.0149], ["C", 0.5025, 0.331, 0.013], ["C", 0.6662, 0.6675, 0.0144], ["C", 0.832, 0.9981, 0.0157], ["C", 0.6665, 0.1662, 0.0153], ["C", 0.8326, 0.5016, 0.0144], ["C", 0.9999, 0.834, 0.0135], ["C", 0.9999, 0.3317, 0.0148], ["Si", 0.1671, 0.6683, 0.0568], ["Si", 0.3322, 0.9999, 0.056], ["Si", 0.1673, 0.1661, 0.0561], ["Si", 0.3331, 0.4999, 0.056], ["Si", 0.4999, 0.8336, 0.0572], ["Si", 0.5001, 0.3322, 0.0563], ["Si", 0.6665, 0.6667, 0.0571], ["Si", 0.8333, 0.9996, 0.0576], ["Si", 0.6663, 0.1666, 0.0575], ["Si", 0.8326, 0.5003, 0.0572], ["Si", 0.0006, 0.8336, 0.0566], ["Si", 0.0005, 0.333, 0.0573], ["C", 0.1667, 0.5, 0.0709], ["C", 0.3333, 0.8333, 0.0709], ["C", 0.1667, 1.0, 0.0709], ["C", 0.3333, 0.3333, 0.0709], ["C", 0.5, 0.6667, 0.0709], ["C", 0.5, 0.1667, 0.0709], ["C", 0.6667, 0.5, 0.0709], ["C", 0.8333, 0.8333, 0.0709], ["C", 0.6667, 1.0, 0.0709], ["C", 0.8333, 0.3333, 0.0709], ["C", 0.0, 0.6667, 0.0709], ["C", 0.0, 0.1667, 0.0709], ["Si", 0.1667, 0.5, 0.1136], ["Si", 0.3333, 0.8333, 0.1136], ["Si", 0.1667, 1.0, 0.1136], ["Si", 0.3333, 0.3333, 0.1136], ["Si", 0.5, 0.6667, 0.1136], ["Si", 0.5, 0.1667, 0.1136], ["Si", 0.6667, 0.5, 0.1136], ["Si", 0.8333, 0.8333, 0.1136], ["Si", 0.6667, 1.0, 0.1136], ["Si", 0.8333, 0.3333, 0.1136], ["Si", 0.0, 0.6667, 0.1136], ["Si", 0.0, 0.1667, 0.1136], ["C", 0.1667, 0.6667, 0.1279], ["C", 0.3333, 0.0, 0.1279], ["C", 0.1667, 0.1667, 0.1279], ["C", 0.3333, 0.5, 0.1279], ["C", 0.5, 0.8333, 0.1279], ["C", 0.5, 0.3333, 0.1279], ["C", 0.6667, 0.6667, 0.1279], ["C", 0.8333, 0.0, 0.1279], ["C", 0.6667, 0.1667, 0.1279], ["C", 0.8333, 0.5, 0.1279], ["C", 0.0, 0.8333, 0.1279], ["C", 0.0, 0.3333, 0.1279], ["Si", 0.1667, 0.6667, 0.1705], ["Si", 0.3333, 0.0, 0.1705], ["Si", 0.1667, 0.1667, 0.1705], ["Si", 0.3333, 0.5, 0.1705], ["Si", 0.5, 0.8333, 0.1705], ["Si", 0.5, 0.3333, 0.1705], ["Si", 0.6667, 0.6667, 0.1705], ["Si", 0.8333, 0.0, 0.1705], ["Si", 0.6667, 0.1667, 0.1705], ["Si", 0.8333, 0.5, 0.1705], ["Si", 0.0, 0.8333, 0.1705], ["Si", 0.0, 0.3333, 0.1705], ["C", 1.0, 0.5, 0.1846], ["C", 0.1667, 0.8333, 0.1846], ["C", 0.0, 0.0, 0.1846], ["C", 0.1667, 0.3333, 0.1846], ["C", 0.3333, 0.6667, 0.1846], ["C", 0.3333, 0.1667, 0.1846], ["C", 0.5, 0.5, 0.1846], ["C", 0.6667, 0.8333, 0.1846], ["C", 0.5, 1.0, 0.1846], ["C", 0.6667, 0.3333, 0.1846], ["C", 0.8333, 0.6667, 0.1846], ["C", 0.8333, 0.1667, 0.1846], ["Si", 1.0, 0.5, 0.2273], ["Si", 0.1667, 0.8333, 0.2273], ["Si", 0.0, 0.0, 0.2273], ["Si", 0.1667, 0.3333, 0.2273], ["Si", 0.3333, 0.6667, 0.2273], ["Si", 0.3333, 0.1667, 0.2273], ["Si", 0.5, 0.5, 0.2273], ["Si", 0.6667, 0.8333, 0.2273], ["Si", 0.5, 1.0, 0.2273], ["Si", 0.6667, 0.3333, 0.2273], ["Si", 0.8333, 0.6667, 0.2273], ["Si", 0.8333, 0.1667, 0.2273], ["C", 0.1667, 0.6667, 0.2415], ["C", 0.3333, 0.0, 0.2415], ["C", 0.1667, 0.1667, 0.2415], ["C", 0.3333, 0.5, 0.2415], ["C", 0.5, 0.8333, 0.2415], ["C", 0.5, 0.3333, 0.2415], ["C", 0.6667, 0.6667, 0.2415], ["C", 0.8333, 0.0, 0.2415], ["C", 0.6667, 0.1667, 0.2415], ["C", 0.8333, 0.5, 0.2415], ["C", 0.0, 0.8333, 0.2415], ["C", 0.0, 0.3333, 0.2415], ["H", 0.1667, 0.6667, 0.2657], ["H", 0.3333, 0.0, 0.2657], ["H", 0.1667, 0.1667, 0.2657], ["H", 0.3333, 0.5, 0.2657], ["H", 0.5, 0.8333, 0.2657], ["H", 0.5, 0.3333, 0.2657], ["H", 0.6667, 0.6667, 0.2657], ["H", 0.8333, 0.0, 0.2657], ["H", 0.6667, 0.1667, 0.2657], ["H", 0.8333, 0.5, 0.2657], ["H", 0.0, 0.8333, 0.2657], ["H", 0.0, 0.3333, 0.2657], ["Al", 0.792, 0.1355, 0.89], ["Al", 0.28, 0.5181, 0.8433], ["O", 0.7918, 0.8162, 0.8501], ["O", 0.0753, 0.6341, 0.7564], ["O", 0.5886, 0.1424, 0.7986], ["N", 0.7695, 0.2802, 0.867], ["N", 0.3667, 0.9442, 0.8413], ["O", 0.2459, 0.6484, 0.8216], ["O", 0.509, 0.0098, 0.9638], ["N", 0.5813, 0.8524, 0.8121], ["Al", 0.8102, 0.8383, 0.9382], ["Al", 0.4819, 0.9726, 0.8868], ["O", 0.384, 0.4736, 0.9166], ["O", 0.9274, 0.2745, 0.918], ["O", 0.9366, 0.4679, 0.8113], ["O", 0.9438, 0.1597, 0.8662], ["O", 0.637, 0.9712, 0.8705], ["O", 0.336, 0.6981, 0.964], ["O", 0.6803, 0.3257, 0.6565], ["Al", 0.2081, 0.9071, 0.8665], ["O", 0.1224, 0.8843, 0.7244], ["Al", 0.5575, 0.7876, 0.77], ["O", 0.227, 0.6386, 0.9113], ["O", 0.8573, 0.1583, 0.8106], ["O", 0.4312, 0.4072, 0.7128], ["O", 0.7353, 0.5127, 0.7126], ["Al", 0.8529, 0.9549, 0.7445], ["O", 0.3869, 0.8083, 0.7736], ["O", 0.0978, 0.402, 0.7714], ["Al", 0.564, 0.5074, 0.9255], ["Al", 0.9754, 0.6951, 0.9387], ["O", 0.8332, 0.6342, 0.6571], ["O", 0.9926, 0.4931, 0.6557], ["N", 0.8517, 0.1703, 0.6576], ["O", 0.996, 0.5002, 0.9664], ["O", 0.4807, 0.8364, 0.9174], ["Al", 0.8321, 0.9968, 0.676], ["N", 0.0913, 0.4659, 0.8589], ["Ta", 0.3997, 0.4067, 0.7753], ["Al", 0.8044, 0.7146, 0.8827], ["N", 0.001, 0.9793, 0.7772], ["O", 0.1574, 0.3412, 0.6526], ["O", 0.5269, 0.0124, 0.6574], ["O", 0.1469, 0.8662, 0.6597], ["Al", 0.0762, 0.948, 0.6862], ["O", 0.2266, 0.2592, 0.7543], ["O", 0.6804, 0.8579, 0.6547], ["Al", 0.3007, 0.8004, 0.9359], ["N", 0.3511, 0.1776, 0.956], ["O", 0.0098, 0.7512, 0.8154], ["N", 0.3432, 0.2304, 0.8041], ["Al", 0.8735, 0.3744, 0.9408], ["N", 0.7186, 0.7666, 0.7547], ["O", 0.363, 0.6979, 0.6548], ["Ta", 0.2978, 0.3204, 0.6828], ["O", 0.6786, 0.9921, 0.76], ["Ta", 0.1693, 0.049, 0.7513], ["Al", 0.6844, 0.0462, 0.7983], ["Al", 0.8233, 0.4845, 0.6781], ["O", 0.9681, 0.9902, 0.9626], ["O", 0.6942, 0.3211, 0.962], ["Al", 0.6741, 0.3561, 0.7362], ["O", 0.1473, 0.3066, 0.9619], ["O", 0.0865, 0.7139, 0.8674], ["O", 0.689, 0.0131, 0.7005], ["Al", 0.9751, 0.1501, 0.9383], ["O", 0.9055, 0.9318, 0.7063], ["N", 0.1078, 0.0025, 0.8501], ["Al", 0.6568, 0.3643, 0.8739], ["Ta", 0.4936, 0.8297, 0.6845], ["O", 0.4036, 0.489, 0.8177], ["O", 0.5558, 0.704, 0.7012], ["O", 0.2488, 0.3317, 0.8599], ["O", 0.6193, 0.1127, 0.9151], ["N", 0.1351, 0.142, 0.9146], ["Al", 0.6862, 0.1753, 0.6783], ["Al", 0.1074, 0.1595, 0.8733], ["O", 0.5794, 0.3547, 0.913], ["Al", 0.2757, 0.3003, 0.9359], ["Al", 0.0702, 0.6243, 0.831], ["Al", 0.7484, 0.1525, 0.7342], ["O", 0.7464, 0.5481, 0.8688], ["O", 0.1917, 0.1247, 0.7057], ["Al", 0.3926, 0.8161, 0.814], ["O", 0.3212, 0.1864, 0.6559], ["N", 0.4499, 0.5883, 0.7592], ["Al", 0.0909, 0.3017, 0.7412], ["O", 0.859, 0.3441, 0.6983], ["O", 0.5734, 0.4146, 0.7607], ["Ta", 0.4025, 0.0926, 0.8085], ["N", 0.3544, 0.8079, 0.7125], ["O", 0.8015, 0.3276, 0.7568], ["N", 0.155, 0.8321, 0.9566], ["O", 0.9897, 0.0008, 0.6552], ["Al", 0.3866, 0.3331, 0.8386], ["O", 0.4519, 0.4695, 0.656], ["O", 0.9179, 0.1483, 0.7375], ["Al", 0.9723, 0.4568, 0.772], ["Al", 0.0683, 0.5637, 0.8899], ["Ta", 0.9158, 0.3079, 0.84], ["Al", 0.619, 0.819, 0.85], ["Al", 0.2061, 0.0153, 0.9309], ["O", 0.5233, 0.495, 0.9637], ["Al", 0.0048, 0.3453, 0.6754], ["O", 0.9394, 0.8075, 0.9126], ["O", 0.8336, 0.6822, 0.9629], ["O", 0.4441, 0.6631, 0.866], ["Ta", 0.2414, 0.804, 0.7453], ["Ta", 0.6102, 0.6068, 0.7289], ["O", 0.1417, 0.3612, 0.7039], ["Al", 0.3955, 0.6433, 0.9053], ["O", 0.6078, 0.1875, 0.7172], ["O", 0.8249, 0.1525, 0.9654], ["N", 0.3084, 0.9565, 0.9045], ["O", 0.8023, 0.9972, 0.9198], ["Al", 0.5342, 0.1994, 0.9381], ["O", 0.9284, 0.5353, 0.9165], ["O", 0.6693, 0.8433, 0.964], ["N", 0.2904, 0.9882, 0.7714], ["Al", 0.6389, 0.9764, 0.9413], ["O", 0.4948, 0.2713, 0.8538], ["O", 0.6721, 0.689, 0.9127], ["Ta", 0.9675, 0.8945, 0.8195]]}, "structure_after_r2scan": {"lattice_angstrom": [[9.228, 5.328, 0.0], [-9.228, 5.328, 0.0], [0.0, 0.0, 44.309]], "sites_fractional": [["Si", 0.0021, 0.5033, 0.6176], ["Si", 0.1629, 0.8427, 0.6226], ["Si", 0.9979, 0.0012, 0.6159], ["Si", 0.1665, 0.3367, 0.6156], ["Si", 0.3373, 0.6727, 0.618], ["Si", 0.3358, 0.1732, 0.6184], ["Si", 0.4942, 0.4971, 0.6201], ["Si", 0.6696, 0.8361, 0.6174], ["Si", 0.5046, 0.0033, 0.6193], ["Si", 0.6685, 0.3329, 0.618], ["Si", 0.8329, 0.6622, 0.6201], ["Si", 0.8388, 0.1686, 0.6187], ["C", 0.1684, 0.6745, 0.6065], ["C", 0.335, 0.0028, 0.6066], ["C", 0.1673, 0.1685, 0.6034], ["C", 0.3339, 0.5041, 0.6037], ["C", 0.5029, 0.8374, 0.6038], ["C", 0.5034, 0.3364, 0.6044], ["C", 0.6654, 0.6649, 0.6062], ["C", 0.8337, 0.0021, 0.6028], ["C", 0.6692, 0.1674, 0.6045], ["C", 0.8341, 0.4995, 0.6038], ["C", 0.9974, 0.8326, 0.6047], ["C", 0.0006, 0.3365, 0.6032], ["Si", 0.1669, 0.6688, 0.5626], ["Si", 0.3334, 0.9999, 0.5628], ["Si", 0.1669, 0.1668, 0.5612], ["Si", 0.3338, 0.5011, 0.5615], ["Si", 0.5005, 0.8343, 0.5616], ["Si", 0.501, 0.3341, 0.5619], ["Si", 0.6663, 0.6657, 0.5626], ["Si", 0.8331, 0.0004, 0.5611], ["Si", 0.667, 0.1665, 0.5619], ["Si", 0.8332, 0.4998, 0.5617], ["Si", 0.9994, 0.8323, 0.5621], ["Si", 0.9995, 0.3336, 0.5612], ["C", 0.1667, 0.5, 0.5476], ["C", 0.3333, 0.8333, 0.5476], ["C", 0.1667, 1.0, 0.5476], ["C", 0.3333, 0.3333, 0.5476], ["C", 0.5, 0.6667, 0.5476], ["C", 0.5, 0.1667, 0.5476], ["C", 0.6667, 0.5, 0.5476], ["C", 0.8333, 0.8333, 0.5476], ["C", 0.6667, 1.0, 0.5476], ["C", 0.8333, 0.3333, 0.5476], ["C", 0.0, 0.6667, 0.5476], ["C", 0.0, 0.1667, 0.5476], ["Si", 0.1667, 0.5, 0.5048], ["Si", 0.3333, 0.8333, 0.5048], ["Si", 0.1667, 1.0, 0.5048], ["Si", 0.3333, 0.3333, 0.5048], ["Si", 0.5, 0.6667, 0.5048], ["Si", 0.5, 0.1667, 0.5048], ["Si", 0.6667, 0.5, 0.5048], ["Si", 0.8333, 0.8333, 0.5048], ["Si", 0.6667, 1.0, 0.5048], ["Si", 0.8333, 0.3333, 0.5048], ["Si", 0.0, 0.6667, 0.5048], ["Si", 0.0, 0.1667, 0.5048], ["C", 0.1667, 0.6667, 0.4906], ["C", 0.3333, 0.0, 0.4906], ["C", 0.1667, 0.1667, 0.4906], ["C", 0.3333, 0.5, 0.4906], ["C", 0.5, 0.8333, 0.4906], ["C", 0.5, 0.3333, 0.4906], ["C", 0.6667, 0.6667, 0.4906], ["C", 0.8333, 0.0, 0.4906], ["C", 0.6667, 0.1667, 0.4906], ["C", 0.8333, 0.5, 0.4906], ["C", 0.0, 0.8333, 0.4906], ["C", 0.0, 0.3333, 0.4906], ["Si", 0.1667, 0.6667, 0.448], ["Si", 0.3333, 0.0, 0.448], ["Si", 0.1667, 0.1667, 0.448], ["Si", 0.3333, 0.5, 0.448], ["Si", 0.5, 0.8333, 0.448], ["Si", 0.5, 0.3333, 0.448], ["Si", 0.6667, 0.6667, 0.448], ["Si", 0.8333, 0.0, 0.448], ["Si", 0.6667, 0.1667, 0.448], ["Si", 0.8333, 0.5, 0.448], ["Si", 0.0, 0.8333, 0.448], ["Si", 0.0, 0.3333, 0.448], ["C", 1.0, 0.5, 0.4339], ["C", 0.1667, 0.8333, 0.4339], ["C", 0.0, 0.0, 0.4339], ["C", 0.1667, 0.3333, 0.4339], ["C", 0.3333, 0.6667, 0.4339], ["C", 0.3333, 0.1667, 0.4339], ["C", 0.5, 0.5, 0.4339], ["C", 0.6667, 0.8333, 0.4339], ["C", 0.5, 1.0, 0.4339], ["C", 0.6667, 0.3333, 0.4339], ["C", 0.8333, 0.6667, 0.4339], ["C", 0.8333, 0.1667, 0.4339], ["Si", 1.0, 0.5, 0.3912], ["Si", 0.1667, 0.8333, 0.3912], ["Si", 0.0, 0.0, 0.3912], ["Si", 0.1667, 0.3333, 0.3912], ["Si", 0.3333, 0.6667, 0.3912], ["Si", 0.3333, 0.1667, 0.3912], ["Si", 0.5, 0.5, 0.3912], ["Si", 0.6667, 0.8333, 0.3912], ["Si", 0.5, 1.0, 0.3912], ["Si", 0.6667, 0.3333, 0.3912], ["Si", 0.8333, 0.6667, 0.3912], ["Si", 0.8333, 0.1667, 0.3912], ["C", 0.1667, 0.6667, 0.3769], ["C", 0.3333, 0.0, 0.3769], ["C", 0.1667, 0.1667, 0.3769], ["C", 0.3333, 0.5, 0.3769], ["C", 0.5, 0.8333, 0.3769], ["C", 0.5, 0.3333, 0.3769], ["C", 0.6667, 0.6667, 0.3769], ["C", 0.8333, 0.0, 0.3769], ["C", 0.6667, 0.1667, 0.3769], ["C", 0.8333, 0.5, 0.3769], ["C", 0.0, 0.8333, 0.3769], ["C", 0.0, 0.3333, 0.3769], ["H", 0.1667, 0.6667, 0.3528], ["H", 0.3333, 0.0, 0.3528], ["H", 0.1667, 0.1667, 0.3528], ["H", 0.3333, 0.5, 0.3528], ["H", 0.5, 0.8333, 0.3528], ["H", 0.5, 0.3333, 0.3528], ["H", 0.6667, 0.6667, 0.3528], ["H", 0.8333, 0.0, 0.3528], ["H", 0.6667, 0.1667, 0.3528], ["H", 0.8333, 0.5, 0.3528], ["H", 0.0, 0.8333, 0.3528], ["H", 0.0, 0.3333, 0.3528], ["Si", 1.0, 0.4993, 0.0025], ["Si", 0.1607, 0.8271, 0.9974], ["Si", 0.9924, 0.9939, 0.0002], ["Si", 0.1629, 0.3275, 0.9993], ["Si", 0.331, 0.6676, 0.9997], ["Si", 0.3348, 0.1635, 0.9968], ["Si", 0.5027, 0.4958, 0.9994], ["Si", 0.6629, 0.8305, 0.0017], ["Si", 0.4995, 0.9971, 0.0011], ["Si", 0.6698, 0.3288, 1.0], ["Si", 0.8295, 0.6649, 0.0012], ["Si", 0.8327, 0.1642, 0.0024], ["C", 0.165, 0.6662, 0.0147], ["C", 0.33, 0.9957, 0.0123], ["C", 0.1655, 0.1615, 0.0126], ["C", 0.3326, 0.497, 0.012], ["C", 0.4985, 0.8315, 0.015], ["C", 0.5005, 0.328, 0.0132], ["C", 0.6642, 0.6645, 0.0146], ["C", 0.8306, 0.997, 0.0154], ["C", 0.6657, 0.1637, 0.0152], ["C", 0.8306, 0.4982, 0.0145], ["C", 0.998, 0.8309, 0.0138], ["C", 0.0007, 0.3317, 0.0149], ["Si", 0.1666, 0.6674, 0.0569], ["Si", 0.3321, 0.9991, 0.0559], ["Si", 0.1669, 0.1655, 0.0561], ["Si", 0.333, 0.4993, 0.0559], ["Si", 0.4997, 0.8331, 0.0572], ["Si", 0.4999, 0.3317, 0.0563], ["Si", 0.6661, 0.6662, 0.0571], ["Si", 0.8329, 0.9994, 0.0575], ["Si", 0.6662, 0.1661, 0.0574], ["Si", 0.8321, 0.4996, 0.0571], ["Si", 0.0003, 0.8331, 0.0566], ["Si", 0.0008, 0.3332, 0.0573], ["C", 0.1667, 0.5, 0.0709], ["C", 0.3333, 0.8333, 0.0709], ["C", 0.1667, 1.0, 0.0709], ["C", 0.3333, 0.3333, 0.0709], ["C", 0.5, 0.6667, 0.0709], ["C", 0.5, 0.1667, 0.0709], ["C", 0.6667, 0.5, 0.0709], ["C", 0.8333, 0.8333, 0.0709], ["C", 0.6667, 1.0, 0.0709], ["C", 0.8333, 0.3333, 0.0709], ["C", 0.0, 0.6667, 0.0709], ["C", 0.0, 0.1667, 0.0709], ["Si", 0.1667, 0.5, 0.1136], ["Si", 0.3333, 0.8333, 0.1136], ["Si", 0.1667, 1.0, 0.1136], ["Si", 0.3333, 0.3333, 0.1136], ["Si", 0.5, 0.6667, 0.1136], ["Si", 0.5, 0.1667, 0.1136], ["Si", 0.6667, 0.5, 0.1136], ["Si", 0.8333, 0.8333, 0.1136], ["Si", 0.6667, 1.0, 0.1136], ["Si", 0.8333, 0.3333, 0.1136], ["Si", 0.0, 0.6667, 0.1136], ["Si", 0.0, 0.1667, 0.1136], ["C", 0.1667, 0.6667, 0.1279], ["C", 0.3333, 0.0, 0.1279], ["C", 0.1667, 0.1667, 0.1279], ["C", 0.3333, 0.5, 0.1279], ["C", 0.5, 0.8333, 0.1279], ["C", 0.5, 0.3333, 0.1279], ["C", 0.6667, 0.6667, 0.1279], ["C", 0.8333, 0.0, 0.1279], ["C", 0.6667, 0.1667, 0.1279], ["C", 0.8333, 0.5, 0.1279], ["C", 0.0, 0.8333, 0.1279], ["C", 0.0, 0.3333, 0.1279], ["Si", 0.1667, 0.6667, 0.1705], ["Si", 0.3333, 0.0, 0.1705], ["Si", 0.1667, 0.1667, 0.1705], ["Si", 0.3333, 0.5, 0.1705], ["Si", 0.5, 0.8333, 0.1705], ["Si", 0.5, 0.3333, 0.1705], ["Si", 0.6667, 0.6667, 0.1705], ["Si", 0.8333, 0.0, 0.1705], ["Si", 0.6667, 0.1667, 0.1705], ["Si", 0.8333, 0.5, 0.1705], ["Si", 0.0, 0.8333, 0.1705], ["Si", 0.0, 0.3333, 0.1705], ["C", 1.0, 0.5, 0.1846], ["C", 0.1667, 0.8333, 0.1846], ["C", 0.0, 0.0, 0.1846], ["C", 0.1667, 0.3333, 0.1846], ["C", 0.3333, 0.6667, 0.1846], ["C", 0.3333, 0.1667, 0.1846], ["C", 0.5, 0.5, 0.1846], ["C", 0.6667, 0.8333, 0.1846], ["C", 0.5, 1.0, 0.1846], ["C", 0.6667, 0.3333, 0.1846], ["C", 0.8333, 0.6667, 0.1846], ["C", 0.8333, 0.1667, 0.1846], ["Si", 1.0, 0.5, 0.2273], ["Si", 0.1667, 0.8333, 0.2273], ["Si", 0.0, 0.0, 0.2273], ["Si", 0.1667, 0.3333, 0.2273], ["Si", 0.3333, 0.6667, 0.2273], ["Si", 0.3333, 0.1667, 0.2273], ["Si", 0.5, 0.5, 0.2273], ["Si", 0.6667, 0.8333, 0.2273], ["Si", 0.5, 1.0, 0.2273], ["Si", 0.6667, 0.3333, 0.2273], ["Si", 0.8333, 0.6667, 0.2273], ["Si", 0.8333, 0.1667, 0.2273], ["C", 0.1667, 0.6667, 0.2415], ["C", 0.3333, 0.0, 0.2415], ["C", 0.1667, 0.1667, 0.2415], ["C", 0.3333, 0.5, 0.2415], ["C", 0.5, 0.8333, 0.2415], ["C", 0.5, 0.3333, 0.2415], ["C", 0.6667, 0.6667, 0.2415], ["C", 0.8333, 0.0, 0.2415], ["C", 0.6667, 0.1667, 0.2415], ["C", 0.8333, 0.5, 0.2415], ["C", 0.0, 0.8333, 0.2415], ["C", 0.0, 0.3333, 0.2415], ["H", 0.1667, 0.6667, 0.2657], ["H", 0.3333, 0.0, 0.2657], ["H", 0.1667, 0.1667, 0.2657], ["H", 0.3333, 0.5, 0.2657], ["H", 0.5, 0.8333, 0.2657], ["H", 0.5, 0.3333, 0.2657], ["H", 0.6667, 0.6667, 0.2657], ["H", 0.8333, 0.0, 0.2657], ["H", 0.6667, 0.1667, 0.2657], ["H", 0.8333, 0.5, 0.2657], ["H", 0.0, 0.8333, 0.2657], ["H", 0.0, 0.3333, 0.2657], ["Al", 0.7878, 0.1199, 0.8898], ["Al", 0.2764, 0.5102, 0.8407], ["O", 0.7777, 0.7961, 0.8521], ["O", 0.069, 0.6192, 0.7535], ["O", 0.6039, 0.138, 0.8054], ["N", 0.7627, 0.2647, 0.8658], ["N", 0.3763, 0.9322, 0.8491], ["O", 0.2417, 0.6456, 0.8217], ["O", 0.5117, 0.0051, 0.9635], ["N", 0.57, 0.8384, 0.8121], ["Al", 0.8069, 0.8241, 0.9393], ["Al", 0.4768, 0.9551, 0.8868], ["O", 0.3764, 0.4553, 0.9163], ["O", 0.9285, 0.2651, 0.9166], ["O", 0.9384, 0.4492, 0.81], ["O", 0.9381, 0.1414, 0.8662], ["O", 0.6362, 0.9547, 0.8716], ["O", 0.3324, 0.6922, 0.9642], ["O", 0.6818, 0.3254, 0.6557], ["Al", 0.2015, 0.8836, 0.8702], ["O", 0.1796, 0.9303, 0.7362], ["Al", 0.5606, 0.7767, 0.7699], ["O", 0.2174, 0.6164, 0.9119], ["O", 0.8613, 0.1392, 0.8103], ["O", 0.4229, 0.3999, 0.7163], ["O", 0.7339, 0.5076, 0.7112], ["Al", 0.8815, 0.9345, 0.7425], ["O", 0.3783, 0.762, 0.7705], ["O", 0.0998, 0.3832, 0.7697], ["Al", 0.5561, 0.4896, 0.9254], ["Al", 0.9657, 0.6701, 0.94], ["O", 0.8347, 0.6351, 0.6562], ["O", 0.9948, 0.4928, 0.655], ["N", 0.8505, 0.1693, 0.6579], ["O", 0.988, 0.499, 0.9661], ["O", 0.471, 0.8164, 0.9166], ["Al", 0.8305, 0.991, 0.6754], ["N", 0.0869, 0.4497, 0.8576], ["Ta", 0.4036, 0.3887, 0.7694], ["Al", 0.7925, 0.6954, 0.8843], ["N", 0.0011, 0.9579, 0.7838], ["O", 0.1584, 0.3413, 0.6528], ["O", 0.5292, 0.0102, 0.6572], ["O", 0.1477, 0.8688, 0.6588], ["Al", 0.0812, 0.9624, 0.6812], ["O", 0.2174, 0.2243, 0.7539], ["O", 0.6793, 0.8544, 0.6542], ["Al", 0.2889, 0.7828, 0.9355], ["N", 0.3456, 0.1664, 0.9565], ["O", 0.9929, 0.7222, 0.8182], ["N", 0.3382, 0.2004, 0.801], ["Al", 0.8691, 0.3525, 0.9425], ["N", 0.7234, 0.7652, 0.7528], ["O", 0.3616, 0.6957, 0.6546], ["Ta", 0.2969, 0.3192, 0.6822], ["O", 0.6478, 0.9796, 0.7615], ["Ta", 0.1977, 0.0413, 0.7715], ["Al", 0.6848, 0.0302, 0.7993], ["Al", 0.8268, 0.4859, 0.6763], ["O", 0.9636, 0.9819, 0.9629], ["O", 0.6871, 0.3121, 0.962], ["Al", 0.6889, 0.3489, 0.7339], ["O", 0.1461, 0.3004, 0.9618], ["O", 0.0816, 0.6917, 0.8691], ["O", 0.6923, 0.0017, 0.7007], ["Al", 0.9714, 0.14, 0.9384], ["O", 0.9154, 0.9153, 0.7036], ["N", 0.104, 0.9792, 0.8533], ["Al", 0.6491, 0.3478, 0.8739], ["Ta", 0.4922, 0.8269, 0.684], ["O", 0.3819, 0.4615, 0.8141], ["O", 0.5525, 0.697, 0.7006], ["O", 0.238, 0.3062, 0.8586], ["O", 0.615, 0.0975, 0.9146], ["N", 0.128, 0.1255, 0.9155], ["Al", 0.6889, 0.1758, 0.678], ["Al", 0.101, 0.1397, 0.8741], ["O", 0.566, 0.3329, 0.9122], ["Al", 0.2693, 0.2841, 0.9361], ["Al", 0.0632, 0.6043, 0.8322], ["Al", 0.7368, 0.122, 0.7352], ["O", 0.7326, 0.5307, 0.869], ["O", 0.1836, 0.1329, 0.6983], ["Al", 0.379, 0.8125, 0.8094], ["O", 0.332, 0.1936, 0.6544], ["N", 0.4653, 0.5777, 0.7592], ["Al", 0.0852, 0.2722, 0.7406], ["O", 0.8592, 0.3524, 0.6976], ["O", 0.5789, 0.3928, 0.7594], ["Ta", 0.426, 0.0895, 0.8192], ["N", 0.3524, 0.8082, 0.7116], ["O", 0.8055, 0.3086, 0.7559], ["N", 0.1452, 0.8178, 0.9573], ["O", 0.9835, 0.0009, 0.6528], ["Al", 0.367, 0.3125, 0.8345], ["O", 0.4576, 0.4717, 0.6561], ["O", 0.9105, 0.1162, 0.7393], ["Al", 0.9772, 0.4416, 0.7704], ["Al", 0.0569, 0.535, 0.8906], ["Ta", 0.9101, 0.2893, 0.8392], ["Al", 0.6054, 0.8025, 0.85], ["Al", 0.1983, 0.9993, 0.9327], ["O", 0.5207, 0.4869, 0.9636], ["Al", 0.0043, 0.3457, 0.6758], ["O", 0.9304, 0.7872, 0.9133], ["O", 0.8285, 0.6748, 0.9635], ["O", 0.4356, 0.6423, 0.8655], ["Ta", 0.2446, 0.79, 0.7467], ["Ta", 0.6148, 0.6026, 0.7266], ["O", 0.1317, 0.3525, 0.7047], ["Al", 0.3854, 0.6229, 0.9047], ["O", 0.6114, 0.1763, 0.7161], ["O", 0.8391, 0.17, 0.9653], ["N", 0.303, 0.9394, 0.9077], ["O", 0.7972, 0.9862, 0.9209], ["Al", 0.5273, 0.181, 0.9387], ["O", 0.9155, 0.5119, 0.9164], ["O", 0.6647, 0.835, 0.9642], ["N", 0.2992, 0.9365, 0.7891], ["Al", 0.6242, 0.9528, 0.9396], ["O", 0.4883, 0.2618, 0.8508], ["O", 0.663, 0.6733, 0.9138], ["Ta", 0.9564, 0.8678, 0.8243]]}, "definitions": "The barrier for holes is the channel's valence edge less the insulator's, and that for electrons is the insulator's conduction edge less the channel's. By our own rule, the glass's valence edge passes over one filled level for every 20 anions, which in oxides usually puts it 0.2 to 0.7 eV under the highest, and with nitrogen can put it further. Its conduction edge passes over up to as many empty levels that are spread over fewer than ten atoms.", "run_times": ["r²SCAN and HSE06 on the channel's crystal (8 atoms): 8 s on 16 vCPUs (Intel Xeon).", "melt, quench and vibrations of the glass with PET-MAD, 6 runs (117 atoms): 1,070 to 2,501 s each on 4 vCPUs (AMD EPYC, Intel Xeon).", "r²SCAN relaxation of the glass in the DFT code, 6 runs (117 atoms): 149 to 456 s each on 16 vCPUs (Intel Xeon).", "levels of the glass in the DFT code, once with HSE06 and twice with dielectric-dependent PBE0, 6 runs (117 atoms): 219 to 464 s each on 16 vCPUs (Intel Xeon).", "melt and quench of the insulator on the channel with PET-MAD, 10 runs (291 atoms): 753 to 1,647 s each on 16 vCPUs (AMD EPYC, Intel Xeon).", "r²SCAN relaxation of the stack in the DFT code, 10 runs (387 atoms): 202 to 472 s each on 16 vCPUs (Intel Xeon)."]}